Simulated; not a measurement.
{"title": "Selective deposition: binding and first reactions of RuO₄ [ruthenium tetroxide] on bare Ir(111)", "notation": "A star marks what is bound to the surface.", "series": [{"series": "Selective deposition: RuO₄ [ruthenium tetroxide] on each surface", "what_changes": "the surface"}, {"series": "Selective deposition: each precursor on bare Ir(111)", "what_changes": "the precursor"}], "method": {"slab": "The slab was cut from the bulk crystal, with 4 atomic layers. The lowest 2 are held at the bulk's places. For this record DFT relaxed all but the 32 held atoms of the slab's 64 (Ir₆₄), in a periodic cell of 10.84 by 10.84 Å at 120° (1.02 nm²) that is 25 Å high.", "dft": "Plane-wave PAW DFT, with a cutoff of 570 eV (around which the plane waves fade out), a 3×3 mesh of k-points shifted from Γ by 0.5 and 0.5 of a step, Gaussian smearing of 0.2 eV and a dipole correction. Each gas is one molecule in a box, at the same cutoff. Structures were converged on r²SCAN+rVV10's own forces, to 0.03 eV/Å unless a doubt says otherwise, by our optimiser, in which a learned potential only chooses the next point. Each energy is then a single point with a search for lower electronic states, magnetic ones included. The values in optB88-vdW, rev-vdW-DF2 and RPBE are such single points on r²SCAN+rVV10's structures, and not those methods' own minima or saddles. RPBE has no dispersion term, so can put a state that dispersion binds, as it does a large adsorbed molecule, far too high.", "search_for_poses": "Poses of the whole molecule were proposed by the learned potential PET-MAD-S 1.6.0 and another learned potential, from 208 starts and by brief heating. DFT relaxed 6 of the lowest. The bound state is the lowest that stayed whole, of those and of the reactions' own starts, and a lower one may exist.", "search_for_reactions": "The sorts of reaction were chosen by rule, from the molecule's groups and the face's sites. Each was searched with the potential PET-MAD (PET-MAD-S 1.6, learned from r²SCAN without spin), with D3(BJ) added, from many docked starts at a few sites of each kind and from the lowest poses, by climbing from half-made bonds and by driving them. DFT followed the likeliest paths of the likeliest sorts, going by their tops and by how firmly their products are held. A product is its own path's, and a lower one may lie at another site. No barrier was searched for between the gas, the bound state and a path's own start. A lower path, or another reaction altogether, may exist.", "warnings": "The optimiser's points go through the program's interface for dynamics, which can warn of a trajectory's energy whenever the search jumps to an unrelated structure. A real change of electronic state at a given structure shows against its single point, and is then listed as a doubt.", "states": "All of these are r²SCAN+rVV10's, unless a key names another method. An atom's number is its place in the cell, and a bonded neighbour is any atom within about 1.3 times the sum of the covalent radii, which at a saddle can be a mere contact. Energies count from the surface before the step, with any arriving gas far away. An imaginary wavenumber is from DFT's curvature along a direction that the optimiser's model gave, so its size is a lower limit. Where a molecule has no bound empty level, its LUMO is a state of its box. A d band's centre is taken from 10 eV below the Fermi level to 5 eV above. The dipole is the whole cell's, and is positive where its positive end is on top. Positions are those of the molecule and the atoms that hold it, with the vacuum along +z."}, "known_errors": ["This method's transition states missed our check against measurements: r²SCAN+rVV10 put 18 of 19, mostly of small molecules on silicon and metals, lower against the gas than experiments do, and was off by 0.38 eV on average (76% of their mean size, or 3.7 decades in a rate at 250 °C), and rev-vdW-DF2 by 0.30 eV (59%). A second check judged r²SCAN+rVV10's mean errors by pass marks that we fixed beforehand. Its measurements are mostly of small molecules, and its desorptions mostly of weakly bound ones, near 200 K. The 55 free-energy barriers to desorption from metals were 22% off, mostly too high, which passes, but is no better than guessing one value for all (rev-vdW-DF2 was 30% off, mostly too low, and misses). Without Au and Ag r²SCAN+rVV10's error is 32%, which would miss. The 31 on bare oxides and graphite were 18% off, which passes (rev-vdW-DF2 was 29% off, and misses). The 20 prefactors of desorption were 1.5 decades off, mostly too high, which only just passes, but is no better than guessing one value for all. The 16 free-energy barriers to a first reaction on metals were 26% off, mostly too low, which misses (rev-vdW-DF2 was 26% off, mostly too low, and misses). The 14 free-energy barriers to a layer's decomposition on metals were 51% off, mostly too high, which misses, and is no better than guessing one value for all (rev-vdW-DF2 was 50% off, and misses). The worst was four times too high, in a perfect layer that left its fragments no free site, and 3 more layers gave no value. The 10 chances that a precursor reacts at a collision were 4.2 decades off, too high in 8, which misses, and is no better than guessing one value for all (rev-vdW-DF2 was 4.0 decades off, too high in 8, and misses). About half of those references are our estimates from the dose that saturates a face, whereas the calculation is for its best site. The 12 chances that H₂ or CH₄ reacts at a collision with a metal were 1.6 decades off, too high in 12, which passes (rev-vdW-DF2 was 1.0 decades off, too high in 10, and passes). The 43 full layers' densities were 27% off, which misses. On metals the outcome was right for 42 of 43 molecules that react on heating, and 18 of 27 that leave whole, which misses. Another 5 of its slowest cases hadn't ended. No rate was checked for a precursor of Mo, Ru or Hf, on a native oxide, or for any precursor on a layer.", "In r²SCAN+rVV10, 39 bound states moved by 0.02 eV on average (1% of the binding), and by 0.2 eV at most. The tops of 34 fastest reactions moved by 0.11 eV (11% of the barrier): four were lower by 0.1 to 0.5 eV, and three were higher, the worst by 0.8 and 1.2 eV. Once a slower reaction's top fell by 0.5 eV, which made it the fastest. Both searches share their potentials and their rules for sites, so they can miss the same path.", "Outside the rates, energies are electronic ones, extrapolated to no smearing, with no zero-point, thermal or entropy terms and no spin–orbit coupling. They hold for this slab and coverage, and the slab's size wasn't varied for this case.", "The face is one ideal slab, without steps, defects or impurities other than any that its description names, and it carries one such molecule in each cell.", "These are calculated steps on ideal slabs, and no forecast of whether or where a film grows, even where the methods agree. A rule that we built on such steps called 22 of 50 published cases of selective deposition rightly (44%), where always saying “no selectivity” gets 25."], "doubts": ["Some of these results are doubtful; see the notes after them."], "binding": {"value": {"quantity": "adsorption energy, which is negative where it binds. With its sign turned it's the barrier to desorption, if none lies in the way of adsorption", "eV": {"r²SCAN+rVV10": -3.4, "optB88-vdW": -2.84, "rev-vdW-DF2": -2.81, "RPBE": -1.27}, "agreement": "The slab's 3 methods with dispersion agree on the sign, and span 0.59 eV, or 17% of r²SCAN+rVV10's value. RPBE, without dispersion, has the same sign as r²SCAN+rVV10."}, "relaxed_poses_above_the_lowest_in_r²SCAN+rVV10_eV": "0.00 (it reacted), 0.33, 0.37, 0.99, 1.61, 1.68. These are the relaxations' own energies, before any search for a lower magnetic state.", "held_by": "3 bonds between its O and the face's Ir and 2 bonds between its Ru and the face's Ir", "shortest_distances_Å": {"its O to the face's Ir": 1.89, "its Ru to the face's Ir": 2.56}, "its_most_stretched_bond": "Ru–O, by 14%", "states": {"the surface alone": {"bonded_neighbours_Å": {"Ir50": "9 Ir at 2.68 to 2.71", "Ir53": "9 Ir at 2.68 to 2.71"}, "bader_charges_e": {"Ir50": -0.07, "Ir53": -0.07}, "work_function_eV": 5.63, "d_band_centres_from_the_fermi_level_eV": {"Ir50": -2.39, "Ir53": -2.39}, "dipole_e_Å": 0.01}, "the free molecule": {"bonded_neighbours_Å": {"Ru65": "O69 1.68, O66 1.68, O68 1.68, O67 1.68", "O67": "Ru65 1.68", "O68": "Ru65 1.68"}, "bader_charges_e": {"Ru65": 2.42, "O67": -0.61, "O68": -0.61}, "homo_lumo_gap_eV": {"r²SCAN+rVV10": 3.5}}, "the bound molecule": {"bonded_neighbours_Å": {"Ir50": "O67 1.91, 9 Ir at 2.70 to 2.78", "Ir53": "O68 1.89, 9 Ir at 2.70 to 2.80", "Ru65": "O66 1.67, O69 1.88, O67 1.91, O68 1.92, Ir54 2.56, Ir49 2.87", "O67": "Ir50 1.91, Ru65 1.91", "O68": "Ir53 1.89, Ru65 1.92"}, "bader_charges_e": {"Ir50": 0.33, "Ir53": 0.34, "Ru65": 1.77, "O67": -0.79, "O68": -0.79, "sum over the atoms from the gas": -1.19}, "work_function_eV": 6.09, "dipole_e_Å": -0.25}}, "vibrations": {"method": "r²SCAN+rVV10, harmonic, with imaginary wavenumbers written as negative", "moving_atoms": "O4Ru", "zero_point_energy_less_the_reactants_eV": 0.01, "wavenumbers_per_cm": [956, 626, 602, 586, 502, 485, 443, 345, 297, 237, 193, 154, 146, 117, 85]}, "positions_Å": "Ir49 -0.06 6.19 12.63; Ir50 -1.35 8.63 12.68; Ir53 2.74 6.27 12.69; Ir54 1.39 8.67 12.59; Ru65 0.82 7.71 14.90; O66 1.31 8.49 16.29; O67 -0.84 8.57 14.52; O68 2.41 6.69 14.50; O69 -0.09 6.10 14.57"}, "reactions": [{"sort": "scission of its Ru–O bond", "equation": "RuO₄ → RuO₃* + O*", "reacting_bonds": {"where_the_path's_search_began": "over one Ir atom", "bonds_to_break": ["Ru65–O66"], "pairs_that_the_search_drew_together": ["Ru65–Ir52", "O66–Ir52"]}, "outcome": "No barrier was found along this path. DFT followed it downhill to the reacted state. It starts 3.11 eV below the reactants apart, with the gas's nearest atom 1.9 Å from one of the surface's. That took a rough scan of the bonds' lengths out of a shallow minimum, which rose by no more than 0.01 eV.", "doubts": ["Some of these results are doubtful; see the notes after them."], "values": [{"quantity": "reaction energy with all the products on the surface, from the reactants apart", "eV": {"r²SCAN+rVV10": -3.47, "optB88-vdW": -2.79, "rev-vdW-DF2": -2.78, "RPBE": -1.26}, "agreement": "The slab's 3 methods with dispersion agree on the sign, and span 0.69 eV, or 20% of r²SCAN+rVV10's value. RPBE, without dispersion, has the same sign as r²SCAN+rVV10."}], "states": [{"state": "the path's start", "is": "a minimum", "energy_eV": -3.11, "lengths_Å": {"Ru65–O66": 2.01, "Ru65–Ir52": 2.58, "O66–Ir52": 2.06}, "bonded_neighbours_Å": {"Ir52": "O66 2.06, Ru65 2.58, 9 Ir at 2.65 to 2.92", "Ru65": "O67 1.67, O69 1.85, O68 1.86, O66 2.01, Ir52 2.58, Ir64 2.97, Ir49 3.11", "O66": "Ru65 2.01, Ir63 2.03, Ir52 2.06"}, "bader_charges_e": {"Ir52": 0.08, "Ru65": 1.78, "O66": -0.84, "sum over the atoms from the gas": -1.25}, "work_function_eV": 5.93, "dipole_e_Å": -0.16, "other_bonds_since_the_reactants": "Ir49–Ru65, Ir49–O68, Ir63–O66, Ir64–Ru65 and Ir64–O69 formed"}, {"state": "the path's end", "is": "a minimum", "energy_eV": -3.47, "lengths_Å": {"Ru65–O66": 2.86, "Ru65–Ir52": 2.57, "O66–Ir52": 2.08}, "bonded_neighbours_Å": {"Ir52": "O66 2.08, Ru65 2.57, 9 Ir at 2.68 to 2.86", "Ru65": "O67 1.66, O68 1.81, O69 1.82, Ir52 2.57, Ir49 2.89, Ir64 3.02", "O66": "Ir63 2.00, Ir51 2.02, Ir52 2.08"}, "bader_charges_e": {"Ir52": 0.1, "Ru65": 1.64, "O66": -0.81, "sum over the atoms from the gas": -1.4}, "work_function_eV": 5.86, "dipole_e_Å": -0.12, "other_bonds_since_the_reactants": "Ir49–Ru65, Ir49–O68, Ir51–O66, Ir63–O66, Ir64–Ru65 and Ir64–O69 formed"}], "positions_Å": {"the path's end": "Ir49 0.00 6.35 12.63; Ir51 2.75 1.54 12.62; Ir52 1.43 3.93 12.74; Ir63 -0.03 1.50 12.61; Ir64 -1.42 3.89 12.67; Ru65 0.39 4.69 14.96; O66 1.32 2.20 13.89; O67 1.48 4.26 16.15; O68 0.00 6.42 14.61; O69 -1.18 3.84 14.63"}, "notes_on_the_results": {"doubts": ["Its path starts from a shallow minimum 0.29 eV above the bound molecule in r²SCAN+rVV10, so a molecule that has settled needs at least that much."]}}], "rates": {"about": "Rates are by transition-state theory, from each named method's energies on r²SCAN+rVV10's structures, with a value for each temperature. The spread is the range of the methods' logarithms. rev-vdW-DF2 and optB88-vdW are close kin, so their agreement shows little. Gases are ideal, with their translation, rigid rotation, symmetry number and spin. Calculated vibrations are r²SCAN+rVV10's harmonic ones, of the whole molecule and of the surface's light atoms that it engages. A small imaginary one counts as real, and any under 50 cm⁻¹ is raised to that. Every site is taken to cover 0.2 nm², to match the calculated one, to ignore its neighbours and to trap each molecule that strikes it while it's empty. Desorption follows from that by detailed balance. “At once” marks a constant over kT/h, about 10¹³ s⁻¹, where this theory fails and no spread is given. A reaction's rate is how fast an unreacted site is converted for good, if that were its only reaction. A product can fall back until its by-product leaves, or until a further step uses it up, which is assumed to take a second. Only the time that a site spends unreacted is counted, so a rate can exceed that step's. A reaction with no barrier, whose product lies below the bound molecule, is taken straight from the gas, with no wait as that molecule, so its rate is an upper limit. The rate includes the wait for a molecule, so it can't exceed the collisions, and methods that all reach that limit may still differ on the barrier. Tunnelling, other conformers and a weakly bound molecule's free gliding are left out, so the spread isn't the whole error. These are single steps on an ideal face, and not rates of growth.", "celsius": [150, 250, 350, 450], "gas_pressure_Pa": 10, "log10_collisions_with_a_site_per_second": [4.3, 4.3, 4.2, 4.2], "the_whole_molecule": {"vibrations": "calculated", "entropy_of_adsorption_J_per_mol_K_at_250_C_and_1_bar": -180, "desorption": {"log10_prefactor_per_second_at_250_C": 17.5, "arrhenius_activation_energy_eV_at_250_C": {"r²SCAN+rVV10": 3.32, "rev-vdW-DF2": 2.73, "optB88-vdW": 2.76}, "log10_rate_constant_per_second": {"r²SCAN+rVV10": [-22.1, -14.5, -9.4, -5.7], "rev-vdW-DF2": [-15.1, -8.9, -4.7, -1.6], "optB88-vdW": [-15.4, -9.1, -4.9, -1.8], "spread": [7.0, 5.6, 4.7, 4.1]}}, "log10_share_of_sites_taken_if_it_did_not_react": {"r²SCAN+rVV10": [0.0, 0.0, 0.0, 0.0], "rev-vdW-DF2": [0.0, 0.0, 0.0, 0.0], "optB88-vdW": [0.0, 0.0, 0.0, 0.0], "spread": [0.0, 0.0, 0.0, 0.0]}}, "reactions": [{"equation": "RuO₄ → RuO₃* + O*", "note": "No barrier was found on the path to its product, so its rate is an upper limit.", "vibrations": "calculated", "log10_chance_that_a_colliding_molecule_reacts_before_it_leaves": {"r²SCAN+rVV10": [0.0, 0.0, 0.0, 0.0], "rev-vdW-DF2": [0.0, 0.0, 0.0, 0.0], "optB88-vdW": [0.0, 0.0, 0.0, 0.0], "spread": [0.0, 0.0, 0.0, 0.0]}, "log10_rate_per_site_per_second": {"r²SCAN+rVV10": [4.3, 4.3, 4.2, 4.2], "rev-vdW-DF2": [4.3, 4.3, 4.2, 4.2], "optB88-vdW": [4.3, 4.3, 4.2, 4.2], "spread": [0.0, 0.0, 0.0, 0.0]}}]}, "notes_on_the_results": {"doubts": ["The search for poses also met a reacted state (RuO₄ → RuO₃* + O*) at about -3.7 eV in r²SCAN+rVV10, below the bound molecule and every product on the surface that is given. No path to it is given, so the molecule may be held more firmly than these values and rates suggest."]}, "run_times": ["placing of the adsorbate's starts, by geometry alone: 2 s on 4 vCPUs (AMD EPYC).", "relaxations with a learned potential, and not DFT, 2 runs (69 atoms): 2 to 17 s each on one shared H100.", "anneals by molecular dynamics, and relaxations with a learned potential, and not DFT, 2 runs (69 atoms): 33 to 70 s each on one shared H100.", "search for poses with the learned potential PET-MAD-S 1.6.0 and D3 (69 atoms): 590 s on 16 vCPUs (AMD EPYC).", "r²SCAN+rVV10 relaxation, with the learned potential PET-MAD choosing the steps, 7 runs (64 to 69 atoms): 151 to 910 s each on 16 vCPUs (AMD EPYC, Intel Xeon).", "r²SCAN+rVV10 single point, with a search for lower electronic states, 4 runs (64 to 69 atoms): 524 to 1,848 s each on 16 vCPUs (AMD EPYC, Intel Xeon).", "r²SCAN+rVV10 relaxation of a molecule in the DFT code, with the learned potential PET-MAD choosing the steps (5 atoms): 20 s on 8 vCPUs (AMD EPYC).", "r²SCAN+rVV10 single point of a molecule in the DFT code, with a search for lower electronic states (5 atoms): 37 s on 8 vCPUs (AMD EPYC).", "search for the step's paths with the learned potential PET-MAD and D3(BJ) (69 atoms): 1,712 s on 16 vCPUs (AMD EPYC).", "r²SCAN+rVV10 search for saddles and their ends in the DFT code, with the learned potential PET-MAD choosing the steps (69 atoms): 11,044 s on 32 vCPUs (AMD EPYC).", "rev-vdW-DF2 single point of a molecule in the DFT code, with a search for lower electronic states (5 atoms): 24 s on 8 vCPUs (Intel Xeon).", "optB88-vdW single point of a molecule in the DFT code, with a search for lower electronic states (5 atoms): 24 s on 8 vCPUs (Intel Xeon).", "RPBE single point of a molecule in the DFT code, with a search for lower electronic states (5 atoms): 97 s on 8 vCPUs (Intel Xeon).", "rev-vdW-DF2 single point, with a search for lower electronic states, 2 runs (64 to 69 atoms): 335 to 528 s each on 16 vCPUs (AMD EPYC, Intel Xeon).", "optB88-vdW single point, with a search for lower electronic states, 2 runs (64 to 69 atoms): 295 to 437 s each on 16 vCPUs (AMD EPYC).", "RPBE single point, with a search for lower electronic states, 2 runs (64 to 69 atoms): 245 to 652 s each on 16 vCPUs (AMD EPYC, Intel Xeon).", "rev-vdW-DF2 single points on 2 structures in the DFT code, with a search for lower electronic states (69 atoms): 3,080 s on 16 vCPUs (Intel Xeon).", "optB88-vdW single points on 2 structures in the DFT code, with a search for lower electronic states (69 atoms): 999 s on 16 vCPUs (AMD EPYC).", "RPBE single points on 2 structures in the DFT code, with a search for lower electronic states (69 atoms): 2,636 s on 16 vCPUs (Intel Xeon).", "r²SCAN+rVV10 force constants by finite differences in the DFT code, 2 runs (69 atoms): 2,393 to 3,492 s each on 16 vCPUs (AMD EPYC, Intel Xeon).", "r²SCAN+rVV10 force constants by finite differences in the DFT code (5 atoms): 130 s on 8 vCPUs (Intel Xeon)."]}